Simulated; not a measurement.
{"formula": "HgThF6", "space_group": "Fm-3m", "property": "effective masses", "method": {"name": "r²SCAN without spin–orbit coupling or phonons, as the bare bands' conductivity masses, averaged over each edge's carriers at 300 K", "program": "The DFT code and BoltzTraP2 26.3.1", "known_error": "We have no test on the bands of thorium, whose masses depend strongly on the functional."}, "notes": ["The distance to the next band is the least at one k-point, among the states within 0.1 eV of the edge.", "In reality an actinide's 5f bands are much changed by spin–orbit coupling and by correlation, which are left out, so the figures for any edge that is made of them are only a rough guide.", "The remaining notes are on the crystal's structure and ground state.", "The gap of a halide in r²SCAN is typically 25 to 35% too narrow, by our tests.", "With spin–orbit coupling a gap in r²SCAN is usually too narrow, so it needn't be nearer the real one than the gap without."], "values": {"electron_mass_mₑ": 1.2, "electron_density_of_states_mass_mₑ": 1.1, "effective_density_of_conduction_states_at_300_K_per_cm3": 3.1e+19, "conduction_bottom_at": "Γ", "distance_to_the_next_conduction_band_eV": 2.08, "hole_mass_mₑ": 1.2, "hole_density_of_states_mass_mₑ": 11, "effective_density_of_valence_states_at_300_K_per_cm3": 8.8e+20, "valence_top_at": "L", "distance_to_the_next_valence_band_eV": 0.0}, "structure": {"cell": {"a": 9.059}, "sites": [["Hg", "4a", 0, 0, 0], ["Th", "4b", 0.5, 0.5, 0.5], ["F", "24e", 0.2535, 0, 0]], "relaxed_in": "r²SCAN", "starting_structure": "a calculated one from the Alexandria database"}, "ground_state": {"method": "r²SCAN", "program": "dft", "energy_above_hull_meV_per_atom": 131, "magnetic_order": "none"}, "notes_on_the_results": {"notes": ["Two bands meet at the valence top, to within 5 meV."]}, "run_times": {"this_property": ["r²SCAN single point with band energies, 3 runs (8 atoms, 4×4×4 k-mesh): from 10 s (bands at 20 k-points) to 15 s (bands at 124 k-points) on 4 vCPUs (Intel Xeon), summing to 39 s.", "r²SCAN single point with band energies, 3 runs (8 atoms, 4×4×4 k-mesh): from 6 s (bands at 251 k-points) to 10 s (bands at 320 k-points) on 16 vCPUs (Intel Xeon), summing to 22 s.", "BoltzTraP2, band interpolation and Boltzmann transport (8 atoms, 3 bands, 478 irreducible k-points): 13 s on 4 vCPUs (Intel Xeon).", "Together these used 9.3 vCPU-minutes."]}}